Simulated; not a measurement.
{"formula": "LaAgCdF6", "space_group": "P4_2nm", "property": "relaxed structure and formation energy", "method": {"name": "r²SCAN", "program": "dft", "known_error": "On oxides and halides in our tests, it missed measured formation enthalpies by 0.07 eV per atom and volumes by 1% on average. Its competing phases and elements may have used any of our builds. Put on one zero, their energies agreed within 0.13 meV per atom in nine of ten, but about one magnetic run in fifty ended in another state."}, "notes": ["A learned potential took the relaxation's first steps, and DFT finished it. No distortion of lower symmetry was looked for, except any that an order of spins or orbitals brings, so the crystal may be unstable against one.", "The hull is built from a list of measured and predicted phases of these elements, in the same method. Most of those were relaxed by a learned potential and then loosely by DFT, which in a few left the potential's cell as it was.", "In our tests the cohesive energies of 22 transition metals missed by 0.4 eV per atom on average, and a compound carries its elements' errors in proportion.", "A label such as F1 counts that element's sites, in the structure's order.", "Our list of phases has no other structure of this formula, so none was compared.", "r²SCAN puts Cu's and Ag's filled d levels too high, so such a compound's gap is typically 1 to 2 eV too narrow, and can close."], "values": {"formation_energy_eV_per_atom": -2.956, "energy_above_hull_meV_per_atom": 136, "cohesive_energy_eV_per_atom": 4.42, "band_gap_eV": 2.72, "gap_is_direct": false, "least_direct_gap_eV": 2.8, "density_g_per_cm3": 4.96, "volume_Å3_per_atom": 17.6, "magnetic_order": "none", "dimensions_of_bonding": 3, "is_polar": true, "nearest_neighbours_Å": {"Cd–F": 2.21, "La–F": 2.33, "Ag–F": 2.39}, "neighbours": {"Ag": "6 F (2 at 2.39, 2 at 2.49 and 2 at 2.51 Å) [AgF₆ octahedron, angles 72 to 105°]", "La": "6 F (4 at 2.33 and 2 at 2.36 Å) [LaF₆ octahedron, angles 72 to 102°]", "Cd": "6 F (2 at 2.21, 2 at 2.24 and 2 at 2.26 Å) [CdF₆ octahedron, angles 76 to 101°]", "F1": "1 Cd at 2.26 Å, 1 La at 2.36 Å and 1 Ag at 2.39 Å", "F2": "1 Cd at 2.24 Å, 1 La at 2.33 Å and 1 Ag at 2.49 Å", "F3": "1 Cd at 2.21 Å, 1 La at 2.33 Å and 1 Ag at 2.51 Å"}, "shortest_distances_of_other_pairs_Å": {"Ag–La": 3.68, "La–Cd": 3.69, "Ag–Cd": 3.72}, "lowest_mixture_of_other_formulas": [{"formula": "LaF3", "space_group": "P-3c1", "share_of_atoms": 0.444, "formation_energy_eV_per_atom": -4.508, "structure_is_from": "the Materials Project"}, {"formula": "CdF2", "space_group": "Fm-3m", "share_of_atoms": 0.333, "formation_energy_eV_per_atom": -2.495, "structure_is_from": "the Materials Project"}, {"formula": "AgF", "space_group": "P6_3/mmc", "share_of_atoms": 0.222, "formation_energy_eV_per_atom": -1.159, "structure_is_from": "our own calculations"}], "energy_above_that_mixture_meV_per_atom": 136}, "structure": {"cell": {"a": 5.346, "c": 11.087}, "sites": [["Ag", "2a", 0, 0, 0], ["La", "2a", 0, 0, 0.3318], ["Cd", "2a", 0, 0, 0.6644], ["F", "4c", 0.1839, 0.1839, 0.504], ["F", "4c", 0.1931, 0.1931, 0.8175], ["F", "4c", 0.2082, 0.2082, 0.1764]], "relaxed_in": "r²SCAN", "before_relaxation": {"source": "a calculated one from the Alexandria database", "space_group": "P4_2nm", "cell": {"a": 5.432, "c": 11.195}, "sites": [["Ag", "2a", 0, 0, 0], ["La", "2a", 0, 0, 0.3318], ["Cd", "2a", 0, 0, 0.6654], ["F", "4c", 0.1827, 0.1827, 0.5025], ["F", "4c", 0.197, 0.197, 0.8175], ["F", "4c", 0.2078, 0.2078, 0.1795]]}}, "notes_on_the_results": {"notes": ["Through its 6 F, Ag shares edges with 1 La and 1 Cd, and corners with 4 La and 4 Cd. Through its 6 F, La shares edges with 1 Ag and 1 Cd, and corners with 4 Ag and 4 Cd. Through its 6 F, Cd shares edges with 1 Ag and 1 La, and corners with 4 Ag and 4 La.", "The formation energy is relative to fcc Ag, double hcp La, hcp Cd and F₂ molecules.", "The AgF in the mixture lies 20 meV per atom below a measured form, which is in space group Fm-3m (COD 9008598).", "No moments survive from a start with parallel spins.", "The band gap is indirect, from X to Γ. The least direct gap lies at Γ."]}, "run_times": {"relaxation_and_ground_state": ["The learned potential PET-MAD, first guess at the structure, which DFT may not use (18 atoms): 9 s on 4 vCPUs (AMD EPYC).", "r²SCAN single point, 2 runs (18 atoms): 10 s (32 k-points, spin-polarised) and 11 s (128 k-points) on 4 vCPUs (AMD EPYC).", "r²SCAN relaxation (18 atoms, 32 k-points, 5 steps): 10 s on 4 vCPUs (AMD EPYC).", "r²SCAN single point with band energies (18 atoms, 32 k-points, bands at 43 k-points): 8 s on 16 vCPUs (Intel Xeon).", "r²SCAN single point with band energies (18 atoms, 32 k-points, bands at 7 k-points): 7 s on 4 vCPUs (AMD EPYC).", "Together these used 5.3 vCPU-minutes."]}}